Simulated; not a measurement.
{"formula": "Ti3Rh", "space_group": "Immm", "property": "magnetic moments under pressure", "method": {"name": "r²SCAN, from cells of slightly less and more volume with the shape and atoms relaxed, at 0 K", "program": "dft", "known_error": "In our tests of r²SCAN on three strongly magnetic metals, the net moment's fall with pressure was within 12% of the measured one in two of them, but three times too small in YFe₂, and in 29 crystals whose d ln m/d ln V was 1 or more, another meta-GGA found no magnetic order in half, and typically differed by a factor of two in the rest."}, "caution": "The crystal's structure or ground state is in some doubt; see the notes after the results.", "values": {"log_moment_slope_with_log_volume": 4.76, "hydrostatic_bulk_modulus_GPa": 151}, "structure": {"cell": {"a": 3.092, "b": 4.432, "c": 9.111}, "sites": [["Ti", "2a", 0, 0, 0], ["Ti", "4j", 0.5, 0, 0.2624], ["Rh", "2c", 0.5, 0.5, 0]], "relaxed_in": "r²SCAN", "starting_structure": "a guess, made by putting other elements into another crystal's structure, and relaxing or resizing it with learned potentials"}, "ground_state": {"method": "r²SCAN", "program": "dft", "energy_above_hull_meV_per_atom": 24, "magnetic_order": "antiferromagnetic", "kind_of_order_is_decided_in_this_method": false}, "notes_on_the_results": {"notes": ["With 2% less and more volume (steps of 0.02 in ln V), and the shape and atoms relaxed, in the same magnetic order, the pressure changes by +3.14 and −2.90 GPa, which is a bulk modulus of 151 GPa. Each 1% of volume changes a by 0.38%, b by 0.31% and c by 0.31%.", "The integral of the spin density's size, which is 0.17 μB per atom, changes by −10.04% when squeezed and by +9.01% when stretched, so d ln m/d ln V is 4.76.", "The remaining notes are on the crystal's structure and ground state.", "The magnetic order is undecided, since the lowest states are too close to rank with confidence. Only some starts reach its moments, and DFT often gives such a metal moments that the real one lacks, so this one's may not be real.", "In its magnetic order, a distortion strains the crystal by up to 0.2%, which is averaged out in the structure that is given."]}, "run_times": {"this_property": ["r²SCAN relaxation in a fixed cell, 9 runs (8 atoms, 800 k-points, spin-polarised): from 47 s (1 step) to 2.1 min (3 steps) on 16 vCPUs (Intel Xeon), summing to 12 min."]}}